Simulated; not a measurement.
{"formula": "Rb2LiAgF6", "space_group": "Fm-3m", "property": "band gap", "method": {"name": "HSE06, without phonons or spin–orbit coupling", "program": "dft", "known_error": "We have no test on such magnets, and in our tests on 44 magnetic insulators of 3d metals HSE06 missed the measured gap by 0.7 eV on average."}, "notes": ["Whether the gap is direct is judged in the zone of the magnetic cell, which is twice as large as the crystal's primitive cell and folds its bands.", "The remaining notes are on the crystal's structure and ground state.", "r²SCAN can choose the wrong magnetic order, or give one to a crystal that really has none."], "values": {"band_gap_eV": 2.67, "gap_type": "indirect", "least_direct_gap_eV": 2.77}, "structure": {"cell": {"a": 8.337}, "sites": [["Rb", "8c", 0.25, 0.25, 0.25], ["Li", "4a", 0, 0, 0], ["Ag", "4b", 0.5, 0.5, 0.5], ["F", "24e", 0.2499, 0, 0]], "relaxed_in": "r²SCAN", "starting_structure": "a calculated one from the Alexandria database"}, "ground_state": {"method": "r²SCAN", "program": "dft", "energy_above_hull_meV_per_atom": 0, "band_gap_eV": 1.16, "magnetic_order": "antiferromagnetic"}, "run_times": {"this_property": ["HSE06 single point with band energies (20 atoms, 32 k-points, bands at 1 k-point, spin-polarised): 24 s on 16 vCPUs (Intel Xeon)."]}}